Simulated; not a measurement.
{"formula": "IrP2", "space_group": "P2_1/c", "property": "point defect", "of": {"defect": "Ge on P's site", "site": ["P", "4e", 0.3422, 0.6183, 0.1298]}, "method": {"name": "r²SCAN supercell at one k-point, searched from several starting structures in PBEsol, corrected for its size, and set against HSE06's band edges", "program": "VASP 6.6.1, with our DFT code for the band edges and the permittivity, and pydefect 0.10.1 for the correction", "known_error": "Twenty-four acceptors' levels were 0.26 eV from measured ones on average, and mostly too deep; formation energies were 0.5 eV off for Schottky and Frenkel pairs, nearly all in halides, and a like calculation of neutral oxygen vacancies was 0.8 eV off."}, "notes": ["Charges from +1 to −1 were calculated, in a supercell of 72 atoms whose images lie 11.0 Å apart. There, at one mean-value k-point, away from Γ, VASP relaxed nine defect structures with PBEsol, and then, with r²SCAN, the best at each charge that the defect held. A relaxation stops, often at its first step in the second functional, once it is predicted to gain under 4 meV more in the first or 8 meV in the second, and that gain is counted. One that runs out of steps may have up to 50 meV left. The size correction (after Kumagai and Oba) uses a static permittivity of 20 to 22 by axis. Of two sites it is on the one that is lowest at a charge of −1, by 0.11 eV in PBEsol. Its other charges were started only there, and on another site its levels may differ.", "This method can miss carriers that trap themselves on low-spin Co in its oxides, so it may miss one on Ir here, and a shallow level may in truth be deep.", "Only the nearest neighbours are listed, so longer bonds may be left out."], "values": {"host_band_gap_eV": 1.17, "stable_charges": [0, -1], "transition_levels": [{"charges": "0/-1", "above_valence_band_eV": 0.02, "below_conduction_band_eV": 1.15, "kind": "shallow acceptor"}], "formation_energy_with_fermi_level_at_valence_band_top_eV": {"0": 0.99, "-1": 1.0}, "formation_energy_with_fermi_level_in_mid_gap_eV": 0.42, "growth_for_these_energies": {"favours_the_defect": "most", "chemical_potentials_from_elements_at_0_K_eV": {"Ge": 0.0, "P": -0.84}, "in_equilibrium_with": ["elemental Ge", "solid Ir₄Ge₅ from the Materials Project"]}}, "structure": {"cell": {"a": 5.771, "b": 5.806, "c": 5.87, "beta": 111.32}, "sites": [["Ir", "4e", 0.2278, 0.0011, 0.2085], ["P", "4e", 0.1654, 0.1235, 0.8119], ["P", "4e", 0.3422, 0.6183, 0.1298]], "relaxed_in": "r²SCAN", "starting_structure": "a calculated one from the Materials Project"}, "ground_state": {"method": "r²SCAN", "program": "our DFT code", "energy_above_hull_meV_per_atom": 0, "magnetic_order": "none"}, "notes_on_the_results": {"notes": ["Aligned by the mean electrostatic potential, HSE06's valence-band top lies 0.28 eV below r²SCAN's, and its conduction-band bottom 0.14 eV above r²SCAN's, whose gap is 0.75 eV with the supercell's settings. These values leave out spin–orbit coupling, which hardly changes the ground state's gap. Unless it is said below, a deep level stays put while those edges move, so its depth changes by that edge's shift.", "The level (0/−1) is shallow: no deeper state of its hole was found by a search that began in PBEsol, and a hydrogen-like model with a calculated band mass of 0.47 free-electron masses binds it by roughly 0.016 eV.", "At a charge of −1, it has 1 P at 2.30 Å and 3 Ir at 2.46 to 2.50 Å, where P had 1 P at 2.22 Å and 3 Ir at 2.41 Å.", "With the Fermi level less than 0.16 eV below the conduction-band bottom its energy is below zero, so it would form until it had pushed the Fermi level back.", "The remaining notes are on the crystal's structure and ground state.", "At its size, the gap in r²SCAN is typically 20 to 40% too narrow, by our tests, and can be under half the real one."]}, "run_times": {"this_property": ["Our DFT code, r²SCAN single point (12 atoms, 48 k-points): 7 s on 4 vCPUs (AMD EPYC).", "Our DFT code, HSE06 single point with band energies (12 atoms, 80 k-points, bands at 5 k-points): 1.7 min on 16 vCPUs (AMD EPYC).", "Our DFT code, r²SCAN single point with band energies (12 atoms, 96 k-points, bands at 4 k-points): 13 s on 4 vCPUs (AMD EPYC).", "Our DFT code, r²SCAN DFPT Γ-point phonons, permittivity and Born charges with their ground state (12 atoms, 80 k-points, further k-points of its own for the field's response): 34 s on 16 vCPUs (AMD EPYC).", "pydefect, finite-size charge corrections, 8 runs: 1 to 2 s each on 4 vCPUs (AMD EPYC), summing to 15 s.", "Its runs, timed or not, include those on the perfect crystal, and any on an element, but not those behind its hull of competing phases."]}}